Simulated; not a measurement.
{"formula": "Na2BaSi2O6", "space_group": "P2_1", "property": "dielectric response", "method": {"name": "r²SCAN perturbation theory, at 0 K", "program": "dft", "known_error": "In our tests against measurements, in r²SCAN, electronic permittivities of main-group and closed-shell compounds were typically 4% too high (65 crystals), and static ones under 20 were 4% off (85, mostly measured at room temperature)."}, "notes": ["The indices and the reflectance, at normal incidence, hold well below the gap and above the vibrations, and the polarisability is by Clausius and Mossotti's relation. A single permittivity is a mean over directions, and the single index and the reflectance follow from the mean electronic permittivity. The principal indices are listed lowest first, and the birefringence is their spread.", "Tensors have x along a and y in the plane of a and b, and a Born tensor is that of the atom at its site's listed position, with a row for each direction of the field. An element's sites are numbered in the structure's order.", "The listed frequencies are harmonic, at Γ and transverse, with each degenerate set given once. Stability away from Γ wasn't calculated.", "The static permittivity is for a cell that keeps its shape, so it leaves out any part from a piezoelectric strain.", "The remaining notes are on the crystal's structure and ground state.", "The gap in r²SCAN is typically 20 to 30% too narrow, by our tests."], "structure": {"cell": {"a": 5.708, "b": 4.77, "c": 11.366, "beta": 91.47}, "sites": [["Na", "2a", 0.1818, -0.0022, 0.4851], ["Na", "2a", 0.3006, 0.5, 0.3211], ["Ba", "2a", 0.2518, 1.0121, 0.0971], ["Si", "2a", 0.2206, 0.9488, 0.8042], ["Si", "2a", 0.3218, 0.4567, 0.652], ["O", "2a", 0.0128, 0.5282, 0.1276], ["O", "2a", 0.1739, 0.6247, 0.7549], ["O", "2a", 0.2248, 0.5182, 0.5214], ["O", "2a", 0.2532, 0.1224, 0.679], ["O", "2a", 0.4024, 0.002, 0.3221], ["O", "2a", 0.4572, 0.9756, 0.8826]], "relaxed_in": "r²SCAN", "starting_structure": "a measured one from the Crystallography Open Database"}, "values": {"static_permittivity": 8.15, "electronic_permittivity": 2.61, "ionic_permittivity": 5.54, "refractive_index": 1.62, "principal_refractive_indices": [1.605, 1.617, 1.626], "birefringence": 0.02, "reflectance_below_the_gap": 0.055, "electronic_polarisability_Å3_per_formula_unit": 12.9, "static_permittivity_tensor": [[8.1, 0, 0.63], [0, 9.01, 0], [0.63, 0, 7.35]], "electronic_permittivity_tensor": [[2.58, 0, 0.01], [0, 2.61, 0], [0.01, 0, 2.64]], "born_charges_e": [{"site": "Na1", "mean": 1.06, "tensor": [[1.03, 0, 0], [0, 1.01, 0.01], [0.04, 0.02, 1.12]]}, {"site": "Na2", "mean": 1.11, "tensor": [[1.12, 0.01, 0.01], [0.01, 1.06, 0.01], [-0.05, 0, 1.15]]}, {"site": "Ba", "mean": 2.56, "tensor": [[2.48, 0.13, 0.09], [0.1, 2.64, 0.05], [0, 0.03, 2.56]]}, {"site": "Si1", "mean": 2.87, "tensor": [[2.88, -0.04, -0.18], [0.06, 2.89, -0.09], [-0.04, 0.21, 2.86]]}, {"site": "Si2", "mean": 2.94, "tensor": [[2.66, 0.07, -0.01], [-0.05, 3.06, 0.14], [0.13, -0.15, 3.1]]}, {"site": "O1", "mean": -1.82, "tensor": [[-2.13, -0.22, 0.2], [-0.2, -1.79, 0.06], [0.23, 0.12, -1.54]]}, {"site": "O2", "mean": -1.79, "tensor": [[-1.48, 0.14, 0.38], [0.18, -2.22, -0.72], [0.33, -0.59, -1.67]]}, {"site": "O3", "mean": -1.66, "tensor": [[-1.4, 0.02, -0.17], [0.05, -1.39, 0.09], [-0.31, 0.14, -2.18]]}, {"site": "O4", "mean": -1.78, "tensor": [[-1.17, -0.27, 0.16], [-0.3, -2.32, 0.7], [0.09, 0.58, -1.85]]}, {"site": "O5", "mean": -1.71, "tensor": [[-1.99, 0.06, -0.32], [0.08, -1.36, 0.06], [-0.23, 0.02, -1.79]]}, {"site": "O6", "mean": -1.78, "tensor": [[-2.0, 0.09, -0.15], [0.09, -1.59, -0.02], [-0.21, -0.06, -1.76]]}], "infrared_active_frequencies_cm-1": [53, 69, 73, 85, 98, 100, 108, 117, 128, 137, 141, 145, 149, 154, 155, 172, 172, 179, 182, 183, 199, 205, 227, 229, 237, 241, 252, 261, 272, 284, 292, 298, 302, 360, 361, 382, 391, 396, 403, 440, 461, 472, 473, 515, 520, 538, 547, 626, 627, 736, 742, 886, 893, 896, 897, 958, 961, 983, 988, 990, 1003, 1039, 1057], "permittivity_that_each_adds": [0.18, 0.01, 0.1, 0.83, 0.03, 0.32, 0.02, 0.0, 0.19, 0.01, 0.74, 0.01, 0.04, 0.12, 0.01, 0.41, 0.03, 0.73, 0.01, 0.01, 0.0, 0.23, 0.01, 0.03, 0.0, 0.27, 0.04, 0.01, 0.08, 0.01, 0.02, 0.01, 0.0, 0.05, 0.0, 0.1, 0.0, 0.0, 0.0, 0.1, 0.02, 0.01, 0.19, 0.03, 0.0, 0.03, 0.0, 0.02, 0.03, 0.03, 0.0, 0.04, 0.06, 0.01, 0.07, 0.01, 0.03, 0.07, 0.08, 0.0, 0.0, 0.06, 0.0], "other_optical_frequencies_cm-1": [], "highest_polar_longitudinal_frequency_cm-1": 1100}, "ground_state": {"method": "r²SCAN", "program": "dft", "energy_above_hull_meV_per_atom": 8, "magnetic_order": "none"}, "notes_on_the_results": {"notes": ["Of the 5.54 that the ions add to the mean permittivity, 0.83 comes from the vibration at 85 cm⁻¹ (kinetic energy 61% Ba, 21% O and 10% Si), 0.74 from that at 141 cm⁻¹ (67% Na and 22% O) and 0.73 from that at 179 cm⁻¹ (60% Na and 26% O). The lowest vibration that adds 0.1 or more is at 53 cm⁻¹ (40% O, 34% Ba and 17% Na), and adds 0.18. The polar vibrations' mean frequency, weighted by what each adds and taken over inverse squares, is 126 cm⁻¹.", "The lowest optical vibration's kinetic energy is 40% O, 34% Ba and 17% Na, and the highest one's 59% O and 41% Si."]}, "run_times": {"this_property": ["r²SCAN DFPT Γ-point phonons, permittivity and Born charges with their ground state (22 atoms, 32 k-points, further k-points of its own for the field's response): 56 s on 16 vCPUs (Intel Xeon)."]}}